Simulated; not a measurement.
{"material": "amorphous Ti₅₁Te₄₉ oxide", "nominal_atomic_percent": {"O": 66.67, "Te": 16.33, "Ti": 17.0}, "how_its_cells_were_made": "The learned potential PET-MAD-S 1.6 cooled 6 melts of about 100 atoms (starting temperature 3000 to 3300 K) at 65 to 73 K/ps, with its pressure corrected to DFT's, to 45% of their starting temperature, and then to 300 K in a few ps. VASP, in r²SCAN+rVV10 without spin, then relaxed each glass's atoms and volume at 0 K. Springs kept the hot anions from pairing. So fast a quench leaves more disorder than a real glass has, and the composition may really crystallise or unmix.", "cell": "Number 2 of 6. One cell's values scatter about the glass's.", "atoms_in_the_cell": {"O": 66, "Te": 16, "Ti": 17}, "structure": {"method": "A learned potential's quench, last relaxed in r²SCAN+rVV10 by our DFT code.", "cubic_cell_side_angstrom": 11.155, "positions_angstrom": {"O": [[3.73, 0.39, 5.41], [10.24, 8.52, 5.63], [6.71, 10.31, 0.69], [3.21, 4.32, 10.84], [10.96, 2.99, 5.35], [7.63, 2.12, 7.49], [10.26, 1.66, 8.01], [0.88, 4.21, 7.57], [4.24, 6.15, 9.13], [5.6, 8.73, 2.25], [9.16, 11.08, 10.76], [2.26, 10.44, 10.09], [9.68, 2.63, 10.38], [6.2, 3.96, 4.07], [7.39, 6.19, 3.47], [5.86, 10.58, 6.52], [11.0, 1.5, 3.2], [4.94, 2.76, 1.73], [10.86, 4.9, 10.06], [4.86, 7.55, 4.53], [7.61, 1.48, 0.65], [4.78, 1.87, 7.48], [8.65, 8.47, 10.24], [6.03, 1.56, 9.94], [7.23, 4.06, 1.42], [7.92, 8.47, 7.43], [6.96, 6.39, 9.03], [6.55, 6.12, 6.04], [11.11, 9.0, 9.75], [9.55, 4.15, 7.61], [5.66, 4.27, 7.69], [4.06, 10.6, 0.91], [2.05, 3.34, 3.08], [1.71, 9.65, 1.82], [1.82, 6.68, 9.91], [1.43, 10.1, 7.42], [0.3, 5.22, 3.95], [1.31, 9.99, 4.6], [3.9, 5.94, 6.56], [10.27, 7.01, 8.36], [2.54, 0.71, 2.83], [6.07, 10.97, 3.63], [2.91, 1.76, 0.31], [9.98, 7.37, 3.29], [5.22, 8.09, 7.45], [10.38, 0.35, 5.57], [10.48, 7.08, 0.56], [2.17, 1.73, 7.29], [8.88, 4.56, 4.9], [10.08, 10.17, 7.69], [7.73, 8.86, 4.35], [8.21, 8.4, 1.64], [2.27, 6.9, 4.57], [8.79, 10.85, 2.75], [2.59, 3.78, 5.48], [8.34, 2.36, 3.41], [1.25, 2.74, 9.58], [5.86, 9.94, 9.58], [4.08, 5.06, 3.37], [8.05, 0.51, 5.44], [0.45, 0.7, 0.39], [1.51, 5.9, 1.91], [7.84, 10.92, 8.5], [9.6, 4.69, 2.16], [6.69, 3.9, 10.1], [5.62, 6.1, 0.36]], "Te": [[4.5, 3.2, 3.49], [10.45, 4.7, 5.99], [3.52, 7.62, 5.85], [0.61, 10.68, 9.1], [5.18, 9.2, 0.42], [3.58, 0.4, 7.27], [7.26, 5.64, 10.76], [6.16, 0.77, 5.21], [9.71, 1.42, 0.67], [8.83, 7.42, 4.81], [2.74, 10.07, 3.36], [2.68, 3.67, 7.35], [1.72, 3.17, 0.18], [9.7, 8.91, 0.64], [3.51, 6.24, 10.79], [1.27, 2.06, 4.33]], "Ti": [[6.37, 2.78, 0.51], [6.4, 9.39, 7.85], [2.2, 0.01, 0.65], [8.99, 0.72, 7.26], [6.25, 2.73, 8.39], [9.39, 8.56, 8.5], [0.08, 9.98, 5.99], [7.19, 9.6, 2.73], [7.19, 0.13, 10.24], [10.64, 3.35, 8.89], [0.04, 6.62, 9.94], [8.11, 4.17, 3.23], [5.64, 6.1, 7.73], [9.33, 0.92, 3.92], [2.07, 5.37, 3.54], [10.77, 5.99, 2.35], [5.88, 5.94, 4.41]]}}, "density": {"method": "The volume that VASP's r²SCAN+rVV10 gave after the learned potential's quench.", "known_error": "It was 4% from the measured density (root mean square) in 45 oxide glasses and dense films.", "g_per_cm3": 4.68}, "thermal_conductivity": {"method": "Calculated by the harmonic theory of Allen and Feldman, in r²SCAN+rVV10 without spin, by our plane-wave PAW DFT code. That relaxed the cell's atoms again at its volume, to 0.003 eV/Å, and found its force constants by perturbation theory, at 500 eV and Γ. They were interpolated to 4×4×4 wavevectors, with the long-ranged forces of the Born charges. A mode's diffusivity sums its couplings to the others by the heat flux, and we gave that sum's delta function a Gaussian's standard deviation of 1.1 meV, which is four spacings of the lower half of the modes. The modes have Bose–Einstein statistics, and the structure is frozen at every temperature. Anharmonicity, the long free paths of sound waves, any electrons' heat and a film's interfaces are left out.", "known_error": "It usually reads low, and it failed its check on films. For about 55 bulk oxide glasses at room temperature, it gave a median 0.8 of the measured value, and 0.65 to 1.1 for eight in ten. About a quarter of those were measured as diffusivities, which we multiplied by our own heat capacities. For 19 oxide and nitride films the median was 0.8 too, but that range was 0.5 to 1.6, and it predicted the changes between one laboratory's films no better than assuming none. In–Zn and In–Ga–Zn oxides read 0.45 to 0.75, and no oxide of Hf or Zr could be checked. Other temperatures are nearly unchecked, and the cold values can be much lower still, as Si₃N₄'s was at 100 K.", "at_300_k_w_per_m_k": 0.678, "along_x_y_and_z_at_300_k_w_per_m_k": [0.706, 0.617, 0.71], "by_temperature_w_per_m_k": {"100 K": 0.345, "150 K": 0.471, "200 K": 0.562, "250 K": 0.629, "300 K": 0.678, "400 K": 0.741, "500 K": 0.777, "600 K": 0.8}}, "dielectric_response": {"method": "Perturbation theory in r²SCAN+rVV10 by our DFT code, on a shifted 2×2×2 mesh, with the ions' part from the harmonic modes at Γ. One soft mode can dominate that part in a cell.", "known_error": "These weren't themselves checked against measurements. In 356 oxide cells both constants were a median 2% above those of a method in VASP, whose static constant erred by about 25% against measured oxides. That one was 1.6 to 1.8 times too high for five of nine films with much La or Zr, and only 0.4 to 0.6 of the four highest measured constants, those of Nb₂O₅, SrTa₂O₆, LaLuO₃ and a bismuth borate.", "electronic_dielectric_constant": 4.83, "static_dielectric_constant": 22.4, "mean_born_charges_e": {"O": -2.4, "Te": 4.41, "Ti": 5.16}}, "run_times": ["r²SCAN+rVV10 relaxation, perturbation theory with a field and Allen–Feldman sums in our DFT code (99 atoms): 611 s on 16 vCPUs (AMD EPYC)."]}